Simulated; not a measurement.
{"material": "P6₃/mmc Ho(10-10) on P4/mmm TiAlN₂(001) [rock salt (100)]", "family": "joints between two conductors", "design": {"substrate": "TiAlN2", "film": "Ho", "fit": 1}, "method": "One abrupt interface between two stoichiometric slabs in vacuum, at 0 K, with the film strained to the substrate. Indices are on the axes of each space group's standard setting. Each crystal was relaxed beforehand in r²SCAN+rVV10 in VASP. The learned potential PET-MAD ranked its faces and endings, and with D3 chose the arrangement, and but for magnetic metals and some other magnets set the film's thinning and inner displacements and each slab's far face, which DFT holds as they are. r²SCAN+rVV10 in our DFT code (PAW, 480 eV, dipole correction) relaxed up to 6 Å on each side of the interface, and the same atoms of each slab alone, for up to three pairs of endings. The values are those of the pair with the highest work of separation less the cost of its two cuts, which is the potential's less what the bare slabs gain in DFT.", "check_against_measurements": {"summary": "The works were compared with published values for 30 pairs. The 6 pairs of solid elements, whose values rest on estimated surface energies, were 0.27 J/m² off (root mean square), but the 24 of a metal on a carbide, nitride or boride, mostly measured as liquid drops and then raised by 28% (the median by which the solid metals' calculated surface energies exceed their liquids' measured surface tensions), were 1.3 J/m² too high on average, and their differences hardly beat predicting none (1.15 against 1.26 J/m²). The work functions of 41 faces, nearly all of elements, were 0.31 eV off, and 0.11 eV too low on average. Works between other compounds, and the distance, are unchecked. About a fifth of the library was added after this comparison: most of its magnets, ordered alloys and semimetals, every crystal of over 24 atoms, and those with Pr, Nd or a noble gas.", "properties": {"work of separation": {"bar": "missed, with an error in a change of 1.18 J/m², against a bar of 0.45 and 1.44 for predicting no change", "least_change_taken_as_resolved": "1.45 J/m²"}, "contact potential": {"bar": "missed, with an error in a change of 0.41 eV, against a bar of 0.30 and 0.82 for predicting no change", "least_change_taken_as_resolved": "0.45 eV"}}}, "known_limit": "Where our DFT code holds a lanthanide's 4f shell in the core, it uses pslibrary's PAW files with an added f projector. That projector was set by agreement with VASP, so a repeat in VASP isn't wholly independent.", "warnings": ["Under this face, TiAlN₂'s ordered cell has planes with unlike shares of Al and Ti, where a random alloy's are alike. So its bare levels and the values belong to this ordering and ending, and needn't be the alloy's.", "The 4f electrons of Ho are held in the core, as for a trivalent atom, by pslibrary's PAW files with an added f projector that was set by agreement with VASP.", "TiAlN₂ is a small ordered cell, which stands for a crystal whose mixed atoms are usually disordered.", "Nothing tests how far the two crystals would react in time, or whether this interface could be grown. Other faces, endings or oxygen contents can give very different values."], "substrate": {"formula": "TiAlN2", "space_group": "P4/mmm", "lattice_lengths_A": [2.923, 2.923, 4.207], "face": "(001)", "cells_in_the_ending": 1, "outer_planes_before_relaxing": "TiN, AlN at 2.1 Å", "on_the_relaxed_bare_face": "each element's outermost atom lies at a depth of 0.0 Å for N, 0.0 Å for Ti and 2.1 Å for Al", "bare_work_function_eV": 1.67}, "film": {"formula": "Ho", "space_group": "P6_3/mmc", "lattice_lengths_A": [3.595, 3.595, 5.544], "face": "(10-10)", "cells_in_the_ending": 1, "outer_planes_before_relaxing": "Ho, Ho at 1.0 Å", "note": "The lattice lengths are the unstrained crystal's, and the bare levels the strained film's.", "bare_work_function_eV": 3.49}, "fit": "3 cells of Ho(10-10) on 7 of TiAlN₂(001), with [1-21-3] along [120], in 59.8 Å² and 108 atoms; the film is strained by +3.5% and −3.3% in the plane and −0.1% along its normal", "values": {"work_of_separation_J_per_m2": 2.29, "shortest_distance_across_A": 2.49, "contact_potential_eV": 1.82}, "standard_errors": {}, "definitions": {"work_of_separation_J_per_m2": "The energy to part the interface into two relaxed slabs, with the film still strained.", "shortest_distance_across_A": "The shortest distance between an atom of the substrate and one of the film.", "contact_potential_eV": "The film's work function less the substrate's, on the bare faces that join."}, "search": ["the learned potential PET-MAD, with D3's dispersion, relaxed 32 placings of 2 pairs of endings, and has a work of separation of 1.94 J/m² for this one", "TiAlN₂ ends, before relaxing and in one cell of its face, in TiN, AlN at 2.1 Å", "Ho ends, before relaxing and in one cell of its face, in Ho, Ho at 1.0 Å", "TiAlN₂'s indices are on its ordered cell's axes, and its (001) is the (100) face of its parent rock salt", "the potential has no spin, and was given Y in place of Ho"], "other_endings": ["in the same DFT with TiAlN₂ ending in AlN, TiN at 2.1 Å, which ranks 0.15 J/m² behind: contact potential +0.90 eV and work of separation 2.14 J/m², with a bare work function of 2.59 eV for TiAlN₂ and Ho–N nearest across (its joined cell's furthest atom, of Ho, moved 0.74 Å)"], "bonding": "shortest distance across 2.49 Å (Ho–N, the film's atom first); contacts within 1.17 times their covalent radii and 0.7 Å of both atoms' shortest: Ho–N 10.0 per nm² at 2.49–2.76 Å, Ho–Ti 21.7 per nm² at 2.98–3.32 Å", "structure": {"cell_A": [[2.923, 5.847, 0.0], [-8.77, 2.923, 0.0], [0.0, 0.0, 38.4]], "symbols": "Al N Ti N Al N Ti N Al N Ti N Al N Ti N Al N Ti N Al N Ti N Al N Ti N Al N Ti N Al N Ti N Al N Ti N Al N Ti N Al N Ti N Al N Ti N Al N Ti N Al N Ti N Al N Ti N Al N Ti N Al N Ti N Al N Ti N Al N Ti N Al N Ti N Ho Ho Ho Ho Ho Ho Ho Ho Ho Ho Ho Ho Ho Ho Ho Ho Ho Ho Ho Ho Ho Ho Ho Ho", "substrate_atoms": 84, "positions_from_the_learned_potential_A": [[-5.85, 2.93, 7.68], [-4.39, 4.39, 7.59], [-4.39, 4.38, 9.75], [-5.85, 2.92, 9.76], [-5.85, 2.92, 11.84], [-4.39, 4.39, 11.84], [-4.38, 4.38, 13.93], [-5.84, 2.92, 13.9], [-5.84, 2.92, 16.03], [-4.38, 4.37, 15.98], [-4.34, 4.41, 18.1], [-5.84, 2.93, 18.06], [-5.85, 5.85, 7.68], [-4.39, 7.31, 7.59], [-4.39, 7.31, 9.75], [-5.85, 5.85, 9.76], [-5.85, 5.85, 11.84], [-4.39, 7.31, 11.84], [-4.38, 7.31, 13.93], [-5.85, 5.85, 13.91], [-5.84, 5.85, 15.99], [-4.38, 7.32, 15.99], [-4.41, 7.28, 18.11], [-5.85, 5.84, 17.96], [-2.92, 2.93, 7.68], [-1.47, 4.39, 7.59], [-1.46, 4.38, 9.75], [-2.92, 2.92, 9.76], [-2.92, 2.92, 11.84], [-1.46, 4.39, 11.84], [-1.46, 4.38, 13.93], [-2.92, 2.92, 13.9], [-2.91, 2.92, 16.02], [-1.45, 4.38, 15.98], [-1.46, 4.35, 18.09], [-2.9, 2.93, 18.03], [-2.92, 5.85, 7.68], [-1.47, 7.31, 7.59], [-1.46, 7.31, 9.75], [-2.92, 5.85, 9.76], [-2.92, 5.85, 11.84], [-1.46, 7.31, 11.84], [-4.38, 1.46, 13.92], [-2.92, 5.85, 13.91], [-2.92, 5.85, 16.0], [-4.38, 1.48, 15.99], [-4.39, 1.48, 18.1], [-2.93, 5.85, 17.97], [-0.0, 0.0, 7.68], [-7.31, 4.39, 7.59], [-7.31, 4.38, 9.75], [2.92, 5.85, 9.76], [0.0, 0.0, 11.84], [-7.31, 4.39, 11.84], [-7.31, 4.38, 13.92], [2.92, 5.85, 13.9], [2.91, 5.85, 16.01], [-7.31, 4.37, 15.97], [-7.31, 4.35, 18.04], [2.91, 5.83, 18.01], [-0.0, 2.93, 7.68], [1.46, 4.39, 7.59], [1.46, 4.38, 9.75], [-0.0, 2.92, 9.76], [-0.0, 2.92, 11.84], [1.46, 4.39, 11.84], [1.46, 4.39, 13.92], [0.0, 2.92, 13.91], [-0.0, 2.92, 16.02], [1.45, 4.39, 15.97], [1.47, 4.42, 18.05], [0.03, 2.91, 18.01], [-0.0, 5.85, 7.68], [-1.47, 1.46, 7.59], [-1.46, 1.46, 9.75], [-0.0, 5.85, 9.76], [-0.0, 5.85, 11.84], [-1.46, 1.46, 11.84], [-1.46, 1.46, 13.92], [-0.0, 5.85, 13.9], [-0.0, 5.86, 16.03], [-1.46, 1.46, 16.0], [-1.45, 1.46, 18.18], [-0.02, 5.86, 18.02], [-1.3, 1.55, 30.81], [0.15, 4.48, 29.67], [-2.28, 3.02, 27.7], [-0.82, 5.94, 26.59], [-1.3, 1.55, 24.35], [0.13, 4.49, 23.53], [-2.6, 2.97, 20.92], [-0.47, 5.82, 20.53], [-3.25, 4.48, 30.81], [-1.8, 7.41, 29.67], [-4.23, 5.94, 27.7], [-5.69, 3.02, 26.59], [-3.27, 4.45, 24.45], [-1.83, 7.38, 23.5], [-4.05, 5.89, 21.22], [-5.81, 3.03, 20.53], [-5.2, 7.4, 30.81], [-6.67, 4.48, 29.67], [2.59, 5.94, 27.7], [1.13, 3.02, 26.59], [-5.19, 7.41, 24.44], [-6.65, 4.51, 23.48], [2.74, 5.73, 20.91], [0.63, 2.92, 20.52]], "relaxed_positions_A": [[-5.85, 2.93, 7.68], [-4.39, 4.39, 7.59], [-4.39, 4.38, 9.75], [-5.85, 2.92, 9.76], [-5.85, 2.92, 11.84], [-4.39, 4.39, 11.84], [-4.38, 4.38, 13.94], [-5.85, 2.92, 13.91], [-5.84, 2.91, 16.06], [-4.38, 4.37, 16.01], [-4.39, 4.38, 18.15], [-5.85, 2.93, 18.08], [-5.85, 5.85, 7.68], [-4.39, 7.31, 7.59], [-4.39, 7.31, 9.75], [-5.85, 5.85, 9.76], [-5.85, 5.85, 11.84], [-4.39, 7.31, 11.84], [-4.39, 7.31, 13.94], [-5.85, 5.85, 13.92], [-5.85, 5.85, 16.04], [-4.39, 7.32, 16.0], [-4.4, 7.31, 18.16], [-5.86, 5.85, 18.03], [-2.92, 2.93, 7.68], [-1.47, 4.39, 7.59], [-1.46, 4.38, 9.75], [-2.92, 2.92, 9.76], [-2.92, 2.92, 11.84], [-1.46, 4.39, 11.84], [-1.47, 4.38, 13.94], [-2.92, 2.92, 13.92], [-2.91, 2.91, 16.09], [-1.47, 4.38, 16.02], [-1.48, 4.36, 18.23], [-2.91, 2.92, 18.11], [-2.92, 5.85, 7.68], [-1.47, 7.31, 7.59], [-1.46, 7.31, 9.75], [-2.92, 5.85, 9.76], [-2.92, 5.85, 11.84], [-1.46, 7.31, 11.84], [-4.39, 1.46, 13.94], [-2.93, 5.85, 13.92], [-2.93, 5.84, 16.08], [-4.39, 1.46, 16.03], [-4.4, 1.46, 18.23], [-2.98, 5.85, 18.1], [-0.0, 0.0, 7.68], [-7.31, 4.39, 7.59], [-7.31, 4.38, 9.75], [2.92, 5.85, 9.76], [0.0, 0.0, 11.84], [-7.31, 4.39, 11.84], [-7.31, 4.38, 13.94], [2.92, 5.85, 13.91], [2.9, 5.85, 16.05], [-7.32, 4.37, 16.0], [-7.33, 4.37, 18.12], [2.9, 5.83, 18.09], [-0.0, 2.93, 7.68], [1.46, 4.39, 7.59], [1.46, 4.38, 9.75], [-0.0, 2.92, 9.76], [0.0, 2.92, 11.84], [1.46, 4.39, 11.84], [1.45, 4.39, 13.94], [-0.01, 2.92, 13.92], [-0.02, 2.92, 16.07], [1.44, 4.39, 16.0], [1.46, 4.4, 18.14], [0.03, 2.91, 18.07], [-0.0, 5.85, 7.68], [-1.47, 1.46, 7.59], [-1.46, 1.46, 9.75], [-0.0, 5.85, 9.76], [0.0, 5.85, 11.84], [-1.46, 1.46, 11.84], [-1.47, 1.46, 13.93], [-0.01, 5.85, 13.91], [-0.02, 5.85, 16.09], [-1.47, 1.46, 16.03], [-1.47, 1.46, 18.26], [-0.04, 5.84, 18.09], [-0.99, 1.7, 30.5], [0.47, 4.63, 29.36], [-1.96, 3.17, 27.39], [-0.5, 6.09, 26.28], [-1.01, 1.65, 24.01], [0.47, 4.59, 23.48], [-2.61, 2.98, 20.76], [-0.33, 5.78, 20.58], [-2.94, 4.62, 30.5], [-1.48, 7.55, 29.36], [-3.91, 6.09, 27.39], [-5.38, 3.17, 26.28], [-2.94, 4.55, 24.19], [-1.59, 7.47, 23.34], [-3.63, 5.91, 20.78], [-5.81, 3.13, 20.57], [-4.89, 7.55, 30.5], [-6.35, 4.63, 29.36], [2.91, 6.09, 27.39], [1.44, 3.17, 26.28], [-4.82, 7.66, 24.16], [-6.2, 4.79, 23.33], [2.81, 5.61, 20.77], [0.57, 2.85, 20.6]], "largest_force_eV_per_A": 0.049}, "run_times": ["structure search with the learned potential PET-MAD and D3 (108 atoms): 163 s on 16 vCPUs (AMD EPYC).", "r²SCAN+rVV10 relaxation of a slab in our DFT code, 5 runs (24 to 108 atoms): 122 to 726 s each on 16 vCPUs (Intel Xeon).", "r²SCAN+rVV10 single point of a slab in our DFT code, 5 runs (24 to 108 atoms): 48 to 459 s each on 16 vCPUs (AMD EPYC, Intel Xeon)."]}